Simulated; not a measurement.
{"formula": "(O2)ZrF5", "space_group": "Cmmm", "property": "effective masses", "method": {"name": "r²SCAN+rVV10 without spin–orbit coupling or phonons, as the bare bands' conductivity masses, averaged over each edge's carriers at 300 K", "program": "The DFT code and BoltzTraP2 26.3.1", "known_error": "We have no test on magnets or on bands as narrow as its electrons', whose masses depend strongly on the functional, and whose real carriers often hop as small polarons."}, "notes": ["The layers lie in the ab plane.", "A carrier's mass is the harmonic mean over directions.", "The distance to the next band is the least at one k-point, among the states within 0.1 eV of the edge.", "A density-of-states mass is that of one band with both spins which would hold as many carriers.", "The moments are held in their order, which a real crystal may have lost at 300 K. Another order, even of nearly the same energy, can halve or double a heavy mass.", "Coordinates of k are in the reciprocal axes of the conventional cell.", "The remaining notes are on the crystal's structure and ground state.", "Where the moments lie on non-metals, the gap in r²SCAN+rVV10 can be far narrower than a hybrid functional's.", "r²SCAN+rVV10 can choose the wrong magnetic order, or give one to a crystal that really has none."], "caution": "Some of these results are doubtful; see the notes after them.", "values": {"electron_mass_mₑ": 3.2, "electron_masses_by_direction_mₑ": {"along b": 1.3, "along c": 7.5, "along a": 26}, "electron_mass_within_layers_mₑ": 2.5, "electron_density_of_states_mass_mₑ": 3.1, "effective_density_of_conduction_states_at_300_K_per_cm3": 1.4e+20, "conduction_bottom_at": "zone-boundary point k = (0, 1, 0.5)", "distance_to_the_next_conduction_band_of_its_spin_eV": 0.5, "distance_to_the_conduction_bottom_of_the_other_spin_eV": 1.13, "hole_mass_mₑ": 2.3, "hole_masses_by_direction_mₑ": {"along b": 0.93, "along c": 6.7, "along a": 18}, "hole_mass_within_layers_mₑ": 1.8, "hole_density_of_states_mass_mₑ": 3.2, "effective_density_of_valence_states_at_300_K_per_cm3": 1.4e+20, "valence_top_at": "Γ", "distance_to_the_next_valence_band_of_its_spin_eV": 0.18, "distance_to_the_valence_top_of_the_other_spin_eV": 0.05}, "structure": {"cell": {"a": 6.711, "b": 9.348, "c": 7.079}, "sites": [["Zr", "4i", 0, 0.3074, 0], ["O", "4j", 0, 0.4388, 0.5], ["O", "4k", 0, 0, 0.419], ["F", "4l", 0, 0.5, 0.164], ["F", "8n", 0, 0.2462, 0.2788], ["F", "8p", 0.1981, 0.1312, 0]], "relaxed_in": "r²SCAN+rVV10", "starting_structure": "a calculated one from the Alexandria database"}, "ground_state": {"method": "r²SCAN+rVV10", "program": "dft", "energy_above_hull_meV_per_atom": 67, "magnetic_order": "ferromagnetic", "kind_of_order_is_decided_in_this_method": false}, "notes_on_the_results": {"notes": ["The gap of these bands, 0.13 eV, is well under HSE06's, 1.10, so their edges may be other states than the real ones, or have other shapes.", "The remaining notes are on the crystal's structure and ground state.", "The magnetic order is undecided, since the lowest states are too close to rank with confidence.", "The gap depends on the order: in r²SCAN+rVV10 and on the same k-points, another state, with opposed spins and no net moment, has a gap that is 0.08 eV wider."]}, "run_times": {"this_property": ["r²SCAN+rVV10 single point with band energies, 5 runs (16 atoms, 192 k-points, spin-polarised): from 13 s (bands at 50 k-points) to 39 s (bands at 320 k-points) on 16 vCPUs (AMD EPYC), summing to 2.5 min.", "BoltzTraP2, band interpolation and Boltzmann transport (16 atoms, 9 bands, 538 irreducible k-points): 8 s on 4 vCPUs (AMD EPYC).", "Together these used 40 vCPU-minutes."]}}